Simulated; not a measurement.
{"fragment": "CH3CHCH2NCH3", "formula": "C4H9N", "face": "θ-CuAl₂(101)", "about": "Part of a network of reactions for the thermal atomic layer deposition of CuAl2 on itself. The slab was cut from the crystal at rev-vdW-DF2's lattice (a = 6.044, c = 4.870 Å), and is 6.3 Å thick, with its lowest 42% of atoms held and Al and Cu outermost. In rev-vdW-DF2 its surface energy is 20% above that of the lowest face that was tried, (001), at chemical potentials midway between those of the film's equilibria with its two neighbouring solids. In rev-vdW-DF2's tests of this slab with Cl, CO and an adatom, a finer k-mesh than the energies' moved an energy of adsorption by up to 0.03 eV (2.5%), a wider cell (where the site was the same) by 0.01 eV (1.1%), and more held layers by 0.11 eV (10.4%), where the percentages are of those energies' mean size. By rev-vdW-DF2's static energies this ending would take up more Al even at the film's Al-poor limit, so a lone fragment here binds to a face that would probably be partly covered. The film is taken to be this form of the crystal, though it may grow in another, or be amorphous.", "method": "Plane-wave PAW DFT. rev-vdW-DF2 made the structures and vibrations, from starts that learned potentials proposed, and r²SCAN+rVV10, optB88-vdW and RPBE are single points on those structures. optB88-vdW is close kin to rev-vdW-DF2, so their agreement shows little, and RPBE has no dispersion, so it binds large fragments too weakly. A star marks what is adsorbed. Each fragment is alone in its cell on a clean face, where a film that grows is crowded and rough. Energies are electronic, with no zero-point energy unless they say so. The slab is Al48Cu24, with its lowest 30 atoms held, in a cell of 1.41 nm² by 22.5 Å, with a dipole correction. Its k-mesh is 2×2 shifted for structures and 3×3 shifted for energies, which are extrapolated from a Gaussian smearing of 0.2 eV. Each energy had a search for lower electronic states. rev-vdW-DF2's also tested for a magnet, and the other methods have spin only where it found one. Free molecules and solids were relaxed in rev-vdW-DF2 too, in cells and meshes of their own, and each method has one cutoff for them and the slab. Atoms count as bonded within 1.22 times the sum of their covalent radii plus 0.1 Å, and hollows of different stacking aren't told apart. Wavenumbers are with the slab held still, so by the reduced mass the stretch of a bond to one of its atoms is too low, by up to about half where that atom is much the lighter.", "search": "The learned potential PET-MAD relaxed 112 starts, which were made by docking it at random sites. It then tried 96 changes to the lowest. Another learned potential relaxed 144 more starts. DFT relaxed 5 of the proposed structures.", "known_errors": ["Against 9 binding energies of H, O and small molecules on Ru, Rh and Ir, derived from measurements, the mean absolute error was 0.33 eV (29% of the mean size) in rev-vdW-DF2, 0.49 (43%) in r²SCAN+rVV10, 0.33 (29%) in optB88-vdW and 0.29 (25%) in RPBE. In rev-vdW-DF2, all of them were too strong. RPBE's error is mostly that of NH₃ and two alkanes, which it binds too weakly or not at all. In rev-vdW-DF2, 7 differences between them of over 0.2 eV (0.61 on average) were 25% off, and 100% had the right sign. So rev-vdW-DF2 missed our pass mark (0.2 eV and 25%, with differences under 50% off and 85% right in sign). Trends between faces are barely tested. No measured case had a halogen, a precursor or a large ligand, or was on Mo or a compound.", "A random 75 early fragments were searched again, about three times as hard and from another seed. In rev-vdW-DF2 that found a state over 0.1 eV lower (3% of a mean formation energy) in 6 of them, by at most 0.8 eV. The larger ones among them had had about 50 to 65 starts on PET-MAD, where later ones have 112."], "first_starts_that_became_something_else_on_PET-MAD": {"CH3CHCHNCH3* + H*": 12, "CH3CHCH2NCH2* + H*": 6, "cyclo[CH(CH3)CH2N(CH3)]*": 4, "CH3NCH2CHCH2* + H*": 1}, "formation_energy_eV": {"reaction": "4 CH4(g) + NH3(g) → CH3CHCH2NCH3* + 5 H2(g)", "rev-vdW-DF2": 2.73, "r²SCAN+rVV10": 3.0, "optB88-vdW": 2.62, "RPBE": 4.47, "range": "1.85 eV, 58% of their mean size (0.38 eV without RPBE)", "signs": "agree"}, "in_rev-vdW-DF2": {"bonded": "C to 1 Al; N to 1 Al and 1 Cu", "bonds_to_the_slab_Å": {"C5–Al(s)": [2.01], "N10–Al(s)": [1.95], "N10–Cu(s)": [2.06]}, "own_bonds_Å": {"C1–C5": 1.53, "C5–C7": 1.53, "C7–N10": 1.5, "N10–C11": 1.48}, "bader_charge_e": -1.35, "bader_charges_e": {"C1": 0.02, "C5": -0.58, "C7": 0.28, "N10": -1.29, "C11": 0.3}, "work_function_eV": {"clean": 4.6, "with_it": 4.21}, "d_band_centre_of_the_bonded_atoms_when_clean_eV": -3.3, "largest_move_of_a_slab_atom_Å": 1.09, "poses_and_their_eV_above_it_on_the_structures_mesh": [["C to 1 Al; N to 1 Al and 1 Cu", 0.0], ["C to 1 Al; N to 1 Al and 1 Cu", 0.06], ["C to 1 Al; N to 1 Al and 1 Cu", 0.09]], "structure_Å": "C1 0.00 0.00 2.69; H2 0.99 0.48 2.71; H3 -0.72 0.76 2.33; H4 -0.27 -0.24 3.74; C5 -0.01 -1.26 1.82; H6 0.74 -1.98 2.20; C7 -1.36 -1.97 1.81; H8 -1.72 -2.11 2.85; H9 -1.23 -2.99 1.39; N10 -2.46 -1.27 1.06; C11 -3.50 -0.78 2.00; H12 -3.08 -0.05 2.71; H13 -4.31 -0.28 1.44; H14 -3.94 -1.61 2.58; Al(s) 0.42 -0.91 -0.11; Al(s) -3.05 -2.27 -0.51; Cu(s) -1.96 0.19 -0.29"}, "notes_on_the_results": {"doubts": ["It moves an atom of the slab by 1.09 Å, so it doesn't simply lie on the face as that was cut."]}, "run_times": ["a search for a fragment's poses with the learned potential PET-MAD (86 atoms): 743 s on 16 vCPUs (AMD EPYC).", "relaxations with a learned potential, and not DFT (86 atoms): 9 s on one shared H100.", "rev-vdW-DF2 relaxation of a slab, 6 runs (72 to 86 atoms): 53 to 154 s each on 16 vCPUs (AMD EPYC, Intel Xeon).", "rev-vdW-DF2 single point on a slab, with a search for lower electronic states, 3 runs (72 to 86 atoms): 18 to 345 s each on 16 vCPUs (AMD EPYC, Intel Xeon).", "r²SCAN+rVV10 single point on a slab, with a search for lower electronic states, 2 runs (72 to 86 atoms): 108 to 152 s each on 16 vCPUs (AMD EPYC, Intel Xeon).", "optB88-vdW single point on a slab, with a search for lower electronic states, 2 runs (72 to 86 atoms): 28 to 37 s each on 16 vCPUs (AMD EPYC).", "RPBE single point on a slab, with a search for lower electronic states, 2 runs (72 to 86 atoms): 21 to 28 s each on 16 vCPUs (AMD EPYC).", "rev-vdW-DF2 force constants of an adsorbate by finite differences in the DFT code, 3 runs (86 atoms): 257 to 709 s each on 16 vCPUs (AMD EPYC, Intel Xeon)."]}